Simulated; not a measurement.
{"material": "LaTe on 3C-SiC(001)", "family": "contacts to silicon carbide", "design": {"semiconductor": "3C-SiC", "face": "(001)", "contact": "LaTe"}, "name": "LaTe on 3C-SiC(001)", "semiconductor": "3C-SiC", "semiconductor_face": "(001)", "contact": "LaTe", "contact_structure": "relaxed from COD 4344351", "contact_space_group": "Fm-3m", "spin": "none, so any magnetic order is left out", "terminating_element": null, "segregated_element": null, "method": "Periodic cells of alternating semiconductor and contact, each with two interfaces and its own orientation of the contact, which takes the strain. The learned potential PET-MAD chose each cell's endings and arrangement. Our DFT code then relaxed all but the semiconductor's middle in r²SCAN (PAW, 480 eV). A barrier joins r²SCAN's Fermi level to the bulk's HSE06 band edges through the electrostatic potential in that middle, with spin–orbit coupling in the valence edge. It and the interface energy are means of the cell's two interfaces. The interface energy is against the bulk semiconductor and the strained contact, whose strain energy is the learned potential's, at the chemical potentials given, which are in the middle of any range that is left free, and against the pure element for any added atoms. That with no reservoir has each cell at the potentials that favour it least, of those that the two crystals allow. A relaxation has settled once its forces are under 0.12 eV/Å and the next step promises under 0.03 eV, or once they are under 0.35 eV/Å and two steps have gained under 0.03 eV.", "check_against_measurements": {"summary": "This method failed its comparison with measurements on such contacts. Against 8 published barriers of cleanly laid or reacted contacts on bare 6H-SiC, it was 0.39 eV off (root mean square), and 0.18 eV too high on average. Seven more, on oxygen-covered 3C-SiC, were 0.71 eV too low. Over all 15, the difference between two contacts was 0.51 eV off, which is worse than the 0.41 eV of predicting none, and had the right sign in only 12 of 23 pairs that differ by 0.2 eV or more. Most compounds, and interface energies, are unchecked. The calculated gaps are 0.11 to 0.14 eV under the measured ones in Hara's thesis (Kyoto University). So these values are this method's, and aren't known to be a real contact's.", "properties": {}}, "notes": ["with one cell, the barrier is that of the arrangement found, and another search could give a different one", "every interface is clean and at 0 K; the search lets the outer 3 to 4 Å of each crystal mix, which for a reactive metal can take up most or all of the contact, as that may be only 11 Å thick", "the search is short and can miss the lowest arrangement, and the barriers have no image lowering or band bending", "the k-mesh is shifted to leave out the zone's centre, so states at a band's very edge aren't sampled; a negative barrier means that the Fermi level lies in the band, and its size is rough", "VASP supplied the band edges' small steps from the k-mesh to the true extrema, and the spin–orbit shift"], "electron_barrier_eV": 0.87, "hole_barrier_eV": 1.35, "hse06_band_gap_eV": 2.22, "interface_energy_J_per_m2": 1.38, "interface_energy_with_no_reservoir_J_per_m2": 1.68, "values_are": "means over the cells", "cells_without_a_result": 0, "barrier_standard_error_eV": 0.27, "barrier_standard_error_is": "from the 0.27 eV by which such a contact's cells usually scatter", "chemical_potentials_against_the_elements_eV": {"Si": -0.36, "C": -0.36, "La": -1.84, "Te": -1.84}, "cells": [{"contact_face": "(100)", "contact_strains_percent": [-5.2, -5.2], "area_angstrom2": 37.9, "formula": "C36La10Si40Te10", "electron_barrier_eV": 0.87, "hole_barrier_eV": 1.35, "interface_energy_J_per_m2": 1.38, "k_mesh": [4, 4, 1], "largest_force_eV_per_angstrom": 0.039, "relaxation_settled": true, "thickest_mixed_layer_angstrom": 0.0, "contact_atoms": 20, "contact_atoms_over_3.6_angstrom_from_the_semiconductors": 16, "structure_from_the_learned_potential": {"lattice_angstrom": [[6.157, 0.0, 0.0], [0.0, 6.157, 0.0], [1.548, -1.557, 39.635]], "species": ["Te", "Te", "La", "La", "Si", "Si", "Si", "Si", "C", "C", "C", "C", "Si", "Si", "Si", "Si", "C", "C", "C", "C", "Si", "Si", "Si", "Si", "C", "C", "C", "C", "Si", "Si", "Si", "Si", "C", "C", "C", "C", "Si", "Si", "Si", "Si", "C", "C", "C", "C", "Si", "Si", "Si", "Si", "C", "C", "C", "C", "Si", "Si", "Si", "Si", "C", "C", "C", "C", "Si", "Si", "Si", "Si", "C", "C", "C", "C", "Si", "Si", "Si", "Si", "C", "C", "C", "C", "Si", "Si", "Si", "Si", "La", "La", "Te", "Te", "La", "La", "Te", "Te", "La", "La", "Te", "Te", "La", "La", "Te", "Te"], "cartesian_positions_angstrom": [[-0.002, 3.078, -13.872], [3.079, 6.156, -13.869], [3.073, 3.079, -12.823], [6.154, 6.155, -12.428], [1.802, 4.587, -10.336], [4.352, 4.586, -10.338], [1.8, 1.58, -10.338], [4.357, 1.581, -10.34], [1.549, 6.163, -9.289], [4.605, 6.163, -9.29], [1.547, 3.083, -9.225], [4.61, 3.084, -9.226], [-0.002, 0.004, -8.215], [6.157, 3.083, -8.186], [3.079, 0.004, -8.164], [3.079, 3.083, -8.13], [6.157, 1.534, -7.101], [6.157, 4.63, -7.101], [3.078, 1.535, -7.066], [3.078, 4.631, -7.066], [1.532, 1.537, -5.991], [1.532, 4.625, -5.991], [4.625, 4.625, -5.991], [4.625, 1.537, -5.991], [1.535, 0.002, -4.897], [1.535, 3.081, -4.904], [4.621, 0.002, -4.897], [4.621, 3.081, -4.904], [3.079, 3.079, -3.81], [3.079, 0.0, -3.81], [6.157, 3.079, -3.81], [6.157, 0.0, -3.81], [3.079, 4.618, -2.721], [3.079, 1.539, -2.721], [6.157, 4.618, -2.721], [6.157, 1.539, -2.721], [4.618, 1.539, -1.633], [4.618, 4.618, -1.633], [1.539, 1.539, -1.633], [1.539, 4.618, -1.633], [4.618, 3.079, -0.544], [4.618, 0.0, -0.544], [1.539, 3.079, -0.544], [1.539, 0.0, -0.544], [0.0, 0.0, 0.544], [0.0, 3.079, 0.544], [3.079, 0.0, 0.544], [3.079, 3.079, 0.544], [0.0, 1.539, 1.633], [0.0, 4.618, 1.633], [3.079, 1.539, 1.633], [3.079, 4.618, 1.633], [1.539, 4.618, 2.721], [1.539, 1.539, 2.721], [4.618, 4.618, 2.721], [4.618, 1.539, 2.721], [1.539, 0.0, 3.81], [1.539, 3.079, 3.81], [4.618, 0.0, 3.81], [4.618, 3.079, 3.81], [3.074, 3.082, 4.902], [3.074, -0.008, 4.901], [6.162, 3.082, 4.902], [6.162, -0.008, 4.901], [0.01, 1.536, 5.977], [3.07, 1.536, 5.977], [0.01, 4.615, 6.008], [3.071, 4.615, 6.008], [4.618, 1.535, 7.041], [1.54, 1.534, 7.077], [4.619, 4.614, 7.093], [1.541, 4.613, 7.123], [4.619, 3.068, 8.134], [4.619, 0.002, 8.135], [1.539, 0.003, 8.2], [1.54, 3.066, 8.201], [6.121, 2.81, 9.245], [3.117, 2.807, 9.245], [3.116, 0.26, 9.247], [6.121, 0.258, 9.248], [1.541, 4.612, 11.334], [4.618, 1.53, 11.727], [1.542, 1.535, 12.784], [4.622, 4.61, 12.793], [4.627, 4.604, 15.972], [1.549, 1.524, 15.974], [4.628, 1.526, 15.988], [1.55, 4.604, 16.007], [1.553, 4.601, 19.292], [4.63, 1.522, 19.3], [1.552, 1.522, 19.278], [4.632, 4.6, 19.28], [4.628, 4.601, 22.572], [1.552, 1.521, 22.579], [4.632, 1.523, 22.616], [1.551, 4.6, 22.577]]}, "structure_relaxed_in_r2scan": {"lattice_angstrom": [[6.157, 0.0, 0.0], [0.0, 6.157, 0.0], [1.548, -1.55, 39.528]], "species": ["Te", "Te", "La", "La", "Si", "Si", "Si", "Si", "C", "C", "C", "C", "Si", "Si", "Si", "Si", "C", "C", "C", "C", "Si", "Si", "Si", "Si", "C", "C", "C", "C", "Si", "Si", "Si", "Si", "C", "C", "C", "C", "Si", "Si", "Si", "Si", "C", "C", "C", "C", "Si", "Si", "Si", "Si", "C", "C", "C", "C", "Si", "Si", "Si", "Si", "C", "C", "C", "C", "Si", "Si", "Si", "Si", "C", "C", "C", "C", "Si", "Si", "Si", "Si", "C", "C", "C", "C", "Si", "Si", "Si", "Si", "La", "La", "Te", "Te", "La", "La", "Te", "Te", "La", "La", "Te", "Te", "La", "La", "Te", "Te"], "cartesian_positions_angstrom": [[0.001, 3.077, -13.858], [3.079, 6.156, -13.812], [3.079, 3.077, -12.784], [6.157, 6.156, -12.494], [1.755, 4.579, -10.356], [4.403, 4.579, -10.355], [1.755, 1.575, -10.356], [4.402, 1.576, -10.355], [1.547, 6.156, -9.303], [4.61, 6.156, -9.302], [1.543, 3.077, -9.232], [4.614, 3.077, -9.23], [0.001, -0.001, -8.214], [6.158, 3.078, -8.182], [3.078, -0.001, -8.18], [3.078, 3.078, -8.141], [6.157, 1.53, -7.1], [6.157, 4.625, -7.099], [3.079, 1.528, -7.072], [3.079, 4.626, -7.072], [1.532, 1.533, -5.994], [1.532, 4.623, -5.995], [4.626, 4.623, -5.994], [4.626, 1.533, -5.994], [1.537, -0.001, -4.898], [1.537, 3.078, -4.906], [4.62, -0.0, -4.898], [4.62, 3.078, -4.906], [3.079, 3.079, -3.81], [3.079, 0.0, -3.81], [6.157, 3.079, -3.81], [6.157, 0.0, -3.81], [3.079, 4.618, -2.721], [3.079, 1.539, -2.721], [6.157, 4.618, -2.721], [6.157, 1.539, -2.721], [4.618, 1.539, -1.633], [4.618, 4.618, -1.633], [1.539, 1.539, -1.633], [1.539, 4.618, -1.633], [4.618, 3.079, -0.544], [4.618, 0.0, -0.544], [1.539, 3.079, -0.544], [1.539, 0.0, -0.544], [0.0, 0.0, 0.544], [0.0, 3.079, 0.544], [3.079, 0.0, 0.544], [3.079, 3.079, 0.544], [0.0, 1.539, 1.633], [0.0, 4.618, 1.633], [3.079, 1.539, 1.633], [3.079, 4.618, 1.633], [1.539, 4.618, 2.721], [1.539, 1.539, 2.721], [4.618, 4.618, 2.721], [4.618, 1.539, 2.721], [1.539, 0.0, 3.81], [1.539, 3.079, 3.81], [4.618, 0.0, 3.81], [4.618, 3.079, 3.81], [3.074, 3.085, 4.903], [3.074, -0.005, 4.903], [6.162, 3.085, 4.903], [6.162, -0.005, 4.903], [0.01, 1.54, 5.983], [3.07, 1.54, 5.983], [0.008, 4.619, 6.007], [3.073, 4.618, 6.006], [4.618, 1.541, 7.051], [1.54, 1.541, 7.089], [4.618, 4.62, 7.092], [1.541, 4.619, 7.121], [4.617, 3.076, 8.142], [4.618, 0.006, 8.142], [1.539, 0.01, 8.21], [1.539, 3.072, 8.211], [6.12, 2.868, 9.267], [3.115, 2.868, 9.267], [3.115, 0.213, 9.267], [6.12, 0.213, 9.267], [1.54, 4.617, 11.404], [4.618, 1.538, 11.692], [1.54, 1.537, 12.745], [4.619, 4.616, 12.79], [4.624, 4.609, 15.999], [1.545, 1.53, 15.966], [4.624, 1.53, 15.885], [1.545, 4.609, 15.907], [1.547, 4.607, 19.264], [4.625, 1.528, 19.258], [1.547, 1.528, 19.218], [4.626, 4.606, 19.239], [4.626, 4.606, 22.493], [1.548, 1.527, 22.458], [4.626, 1.527, 22.622], [1.548, 4.606, 22.614]]}}], "notes_on_the_results": {"notes": ["the search could add or remove atoms at the chemical potentials given, as if from a reservoir, and the interface energy includes what that gained; had the two crystals been their only source, with pure elements left over, the same cells would give 1.68 J/m², or less if those elements reacted in turn"]}, "run_times": ["structure search with the learned potential PET-MAD, 3 runs (96 to 136 atoms): 516 to 654 s each on 16 vCPUs (AMD EPYC, Intel Xeon).", "r²SCAN relaxation in our DFT code (96 atoms): 124 s on 16 vCPUs (AMD EPYC).", "r²SCAN single point in our DFT code (96 atoms): 204 s on 16 vCPUs (AMD EPYC)."]}